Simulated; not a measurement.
{"formula": "Tl3La3HfS8", "space_group": "R-3m", "property": "spin–orbit splittings at the band edges", "method": {"name": "r²SCAN with spin–orbit coupling", "program": "dft", "known_error": "In our tests on 11 semiconductors with no atom heavier than tellurium, r²SCAN's split-off energies were typically 5% under the measured ones (in Carrier and Wei, arXiv:cond-mat/0403409), while its gaps are usually too narrow, and its spin splittings have had only one test against measurement (Sakano et al., arXiv:1205.3005)."}, "notes": ["The bands, and so the gap, were made self-consistent with spin–orbit coupling, with no atom moved.", "The crystal has an inversion, which with time reversal keeps every level twofold, so no band's spins are split.", "Coordinates of k are in the reciprocal axes of the conventional cell.", "The remaining notes are on the crystal's structure and ground state.", "The gap in r²SCAN+rVV10 is typically 20 to 30% too narrow, by our tests."], "structure": {"cell": {"a": 8.256, "c": 22.275}, "sites": [["Tl", "9d", 0.5, 0, 0.5], ["La", "9e", 0.5, 0, 0], ["Hf", "3a", 0, 0, 0], ["S", "6c", 0, 0, 0.2633], ["S", "18h", 0.15, 0.85, 0.0649]], "relaxed_in": "r²SCAN+rVV10", "starting_structure": "a calculated one from the Alexandria database"}, "values": {"r²SCAN_gap_without_the_coupling_eV": 1.62, "r²SCAN_gap_with_the_coupling_eV": 1.59, "valence_top_at": "zone-boundary point k = (0, 0, 1.5)", "conduction_bottom_at": "zone-boundary point k = (0, 0, 1.5)", "valence_spin_splitting_meV": 0, "valence_spin_splitting_coefficient_α_eV_Å": 0, "conduction_spin_splitting_meV": 0, "conduction_spin_splitting_coefficient_α_eV_Å": 0}, "ground_state": {"method": "r²SCAN+rVV10", "program": "dft", "energy_above_hull_meV_per_atom": 63, "magnetic_order": "none"}, "notes_on_the_results": {"notes": ["Without the coupling, neither edge is a threefold level that lies clear of the other bands, so no split-off energy is given."]}, "run_times": {"this_property": ["r²SCAN single point, 2 runs (15 atoms): 10 s (25 k-points) and 22 s (108 k-points) on 4 vCPUs (Intel Xeon).", "r²SCAN single point with band energies (15 atoms, 25 k-points, bands at 37 k-points): 9 s on 16 vCPUs (Intel Xeon).", "r²SCAN single point with band energies (15 atoms, 25 k-points, bands at 12 k-points): 23 s on 4 vCPUs (Intel Xeon).", "r²SCAN+SOC single point with band energies (15 atoms, 25 k-points, with a search for the band edges over many further k-points): 16 s on 16 vCPUs (Intel Xeon).", "Together these used 10 vCPU-minutes."]}}